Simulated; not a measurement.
{"formula": "BaAu2GeSeS3", "space_group": "P1", "property": "second-order optical susceptibility", "method": {"name": "r²SCAN perturbation theory to third order, for the electrons at low frequency with the ions held, on the structure from r²SCAN+rVV10", "program": "The DFT code, with our own scripts for the figures over directions", "known_error": "In our tests on CdTe, ZnGeP₂, GaAs and ZnO, whose gaps in r²SCAN are under 1.5 eV, the largest entries were 1.2, 1.2, 1.35 and 3.2 times those measured with infrared light (ZnO's by Zu et al., arXiv:2304.14532), and a smaller entry was far rougher."}, "notes": ["The response has local fields but no excitons, and keeps r²SCAN's own gap, which is about 1.0 eV on its k-mesh, though a mesh can miss the band edges.", "d is half of χ⁽²⁾, in Voigt's notation with x along a and y in the plane of a and b. Symmetry, and Kleinman's at low frequency, gives the entries that aren't listed, and all change sign in the inverted crystal.", "A powder's d is Kurtz and Perry's root mean square over orientations, which ignores phase matching. The largest d is a size, without its sign.", "The values leave out spin–orbit coupling."], "caution": "The crystal's structure or ground state is in some doubt; see the notes after the results.", "structure": {"cell": {"a": 6.446, "b": 6.433, "c": 6.47, "alpha": 77.91, "beta": 59.81, "gamma": 61.16}, "sites": [["Ba", "1a", 0, 0, 0], ["Au", "1a", 0.4932, 0.3255, 0.6812], ["Au", "1a", 0.5015, 0.6955, 0.3339], ["Ge", "1a", 0.9923, 0.502, 0.512], ["Se", "1a", 0.3791, 0.4968, 0.1607], ["S", "1a", 0.0283, 0.5038, 0.8389], ["S", "1a", 0.6373, 0.8373, 0.5223], ["S", "1a", 0.9596, 0.1734, 0.5017]], "relaxed_in": "r²SCAN+rVV10", "starting_structure": "a calculated one from the Open Quantum Materials Database"}, "values": {"powder_d_pm_per_V": 15.8, "largest_d_with_pump_and_harmonic_polarised_alike_pm_per_V": 24.8, "light_polarised_for_that_d": "at θ = 35° from z and φ = 175° from x", "d_pm_per_V": {"d13": 19.2, "d12": -14.2, "d16": -6.29, "d32": 5.83, "d22": 5.64, "d11": 4.72, "d33": -3.97, "d23": -2.87, "d14": -1.52, "d31": 0.77}, "refractive_indices_for_light_polarised": {"at θ = 55° from z and φ = −90° from x": 2.425, "at θ = 35° from z and φ = 98° from x": 2.518, "at θ = 86° from z and φ = 3° from x": 2.706}, "miller_ratio_pm_per_V": 0.094}, "ground_state": {"method": "r²SCAN+rVV10", "program": "dft", "energy_above_hull_meV_per_atom": 32, "magnetic_order": "none"}, "notes_on_the_results": {"notes": ["Miller's ratio is the powder's d over the cube of the mean linear susceptibility. The run bounds its own numerical error at 0.08 pm/V in an entry of d.", "The remaining notes are on the crystal's structure and ground state.", "At its size, the gap in r²SCAN+rVV10 is typically 20 to 40% too narrow, by our tests, and can be under half the real one."]}, "run_times": {"this_property": ["r²SCAN DFPT Raman tensors and χ⁽²⁾ with their ground state (8 atoms, 4×4×4 k-mesh, 7×7×7 k-mesh for the density and further k-points of its own for the field's response): 7.7 min on 16 vCPUs (AMD EPYC)."]}}